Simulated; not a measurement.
{"formula": "La3BiO6", "space_group": "R-3", "property": "quasiparticle band gap", "method": {"name": "G₀W₀ from r²SCAN with the DFT code's correction for the incomplete basis and the self-energy's off-diagonal terms, without phonons or spin–orbit coupling, but for the values that name the coupling", "program": "The DFT code, with the basis correction and the off-diagonal terms from", "known_error": "In our tests on 3 compounds of La or Th, G₀W₀ from r²SCAN with the basis correction and the off-diagonal terms missed 3 measured band gaps by 0.4 eV on average (by 7% in the median) and by 0.6 at worst, and was always too wide. Spin–orbit coupling was included in those tests. In our tests on nine simple compounds of Tl, Pb or Bi, with an extrapolated basis, G₀W₀ from r²SCAN was 0.3 eV too wide on average with spin–orbit coupling."}, "notes": ["For the gap with spin–orbit coupling, each band edge is moved as the coupling moves it in r²SCAN.", "Excitons absorb light below this gap: by some tens of meV in a covalent semiconductor, by up to several tenths of an eV in an oxide, and by 1 to 4 eV where molecular ions or separate groups, such as NO₂⁻ or VO₄³⁻, hold them.", "Coordinates of k are in the reciprocal axes of the conventional cell."], "values": {"band_gap_eV": 4.31, "gap_type": "indirect", "valence_top_at": "near k = (0, 0, 1)", "conduction_bottom_at": "near k = (0, 0, 0.49)", "least_direct_gap_eV": 4.4, "least_direct_gap_at": "near k = (0, 0, 0.72)", "numerical_error_eV": 0.26, "quasiparticle_weight_at_valence_top": 0.77, "quasiparticle_weight_at_conduction_bottom": 0.81, "gap_between_the_same_states_in_r²SCAN_eV": 3.12, "gap_between_the_same_states_with_bare_exchange_eV": 10.6, "band_gap_with_spin_orbit_eV": 4.0, "gap_type_with_spin_orbit": "indirect, but nearly direct", "least_direct_gap_with_spin_orbit_eV": 4.05}, "structure": {"cell": {"a": 10.253, "c": 11.95}, "sites": [["La", "18f", 0.0389, 0.2656, 0.2087], ["Bi", "3a", 0, 0, 0], ["Bi", "3b", 0, 0, 0.5], ["O", "18f", 0.028, 0.1879, 0.8713], ["O", "18f", 0.0287, 0.2192, 0.4045]], "relaxed_in": "r²SCAN", "starting_structure": "a calculated one from the Alexandria database"}, "ground_state": {"method": "r²SCAN", "program": "dft", "energy_above_hull_meV_per_atom": 56, "band_gap_eV": 3.12, "band_gap_with_spin_orbit_eV": 2.8, "magnetic_order": "none"}, "notes_on_the_results": {"notes": ["At their nearest, the two edges' k-points lie 0.27 Å⁻¹ apart.", "On 16 k-points, with the screening and the empty bands cut off at 100 eV, G₀W₀'s gap is an unconverged 4.06 eV between the two states that form the edges with the basis correction, but before the bands mix. Extrapolating the mesh, from 8 and 16 points, changes that by −0.01 eV. The DFT code's own correction for the incomplete basis, taken from two further runs on that finer mesh, one without it and one with it and with the program's own choice of bands and screening cutoff, changes it by +0.37 eV. The self-energy's off-diagonal terms, which let the bands mix, are from one more run on that mesh, with more bands, and change the gap by −0.11 eV. An edge lies between the mesh's points, where the correction is interpolated. The numerical error is about ±0.26 eV, mostly from the basis. The basis's share of that error isn't measured for this crystal, but is taken as 40% of the correction, and at least 0.25 eV. That of the mixing is taken as 1% of the gap.", "r²SCAN can mix the empty f levels of La with the d levels, which the off-diagonal terms can undo.", "The weights Z, the gaps between the same states and any remark on the bands' order are for the states before they mix.", "The compact f levels of La converge very slowly with the basis in GW, so where they form a band edge, the gap rests on the DFT code's correction for that basis, and may be off by a few tenths of an eV.", "The quasiparticle equation is linearised, but for the off-diagonal terms' effect, which is the difference between its roots with and without them. The weights Z are from the runs without the basis correction.", "The DFT code gives the quasiparticle levels and their correction for the basis, and our own scripts extrapolate them in k-points and interpolate them onto a denser mesh of k-points."]}, "run_times": {"this_property": ["G₀W₀@r²SCAN quasiparticle energies with their ground state (20 atoms, 2×2×2 k-mesh, 908 bands, 100 eV screening cutoff): 66 s on 4 vCPUs (AMD EPYC).", "G₀W₀@r²SCAN quasiparticle energies with their ground state (20 atoms, 16 k-points, 908 bands, 100 eV screening cutoff): 40 s on 16 vCPUs (AMD EPYC).", "r²SCAN single point with band energies, 2 runs (20 atoms, 32 k-points): 12 s (bands at 2 k-points) and 14 s (bands at 3 k-points) on 4 vCPUs (AMD EPYC).", "G₀W₀@r²SCAN quasiparticle energies without the basis correction, with their ground state (20 atoms, 16 k-points, 908 bands, 100 eV screening cutoff): 3.0 min on 4 vCPUs (Intel Xeon).", "G₀W₀@r²SCAN quasiparticle energies with the basis correction, with their ground state (20 atoms, 16 k-points, 624 bands, 101 eV screening cutoff): 3.3 min on 4 vCPUs (Intel Xeon).", "G₀W₀@r²SCAN quasiparticle energies with the basis correction and off-diagonal terms, with their ground state (20 atoms, 16 k-points, 769 bands, 101 eV screening cutoff): 6.0 min on 4 vCPUs (Intel Xeon).", "r²SCAN+SOC single point with band energies (20 atoms, 32 k-points, with a search for the band edges over many further k-points): 22 s on 16 vCPUs (AMD EPYC).", "Together these used 72 vCPU-minutes."]}}